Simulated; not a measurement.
{"material": "amorphous SiO₂/largely crystalline HfO₂ with an oxide layer of 75% Zr and 25% Pr", "family": "dipole layers between amorphous silica and largely crystalline hafnia", "design": {"dopant": "Pr", "codopant": "Zr", "share": 75}, "added_cations_1e14_per_cm2": {"Pr": 1.81, "Zr": 5.44}, "method": "Learned potentials made this structure. NEP89 quenched the two films, and PET-MAD relaxed them, and then, with every mass set to 25 u, melted the middle of the stack at 5000 K, held it at 3200 K for 4.5 ps, cooled it to 1400 K in 9 ps and then to 100 K, and relaxed it. r²SCAN in our DFT code at 500 eV (PAW, Γ point, dipole correction) then relaxed it for up to 12 steps, towards 0.12 eV/Å. Atoms tagged 0 stayed where the potentials put them, and those tagged 2 moved as one body. The undoped stacks' and crystalline oxides' values were calculated beforehand in our DFT code, with the same PAW files. A threshold shift is the vacuum step of a blank, which is the same stack with a layer of HfO₂, less this stack's. The learned potential is poor for open 4f shells, so it melted La in place of Pr, and only the DFT relaxation tells the two apart. There Pr is trivalent, with its 4f electrons held in the core, so their levels are left out of the gap.", "check_against_measurements": "This method missed its check: for six elements, differences between mean shifts were 0.32 V off, where 0.25 was allowed and predicting no change gives 0.44. That supports a large change's direction, and not its size. The other quantities are unchecked. No measured shift was compared for Pr. No measured shift was compared for Zr.", "limits": "There is no silicon channel, gate metal or fixed charge, and the layer was put at the interface by hand. The potentials have no explicit long-range electrostatics. PET-MAD's energies favour large dipoles more than r²SCAN's do, so it probably exaggerates differences between layers. The slab's free faces can set its gap. The melt's height is fixed by an assumed volume for each oxide, which the added thickness mostly repeats.", "note": "This is one small glass. Its step scatters from glass to glass by 0.6 to 1.2 V, depending on the layer, so only the mean of many is a prediction. A state's shares are as our DFT code divides it among the atoms, and another division would give other shares.", "caution": "Some of these results are doubtful; see the notes after them.", "zero_of_the_shifts": "The blank only adds HfO₂ to HfO₂, which should shift nothing, yet its vacuum step lies 0.26 ± 0.05 V from that of the stack with no layer, for an unknown cause. So the zero of these shifts is unsure by about that much, and those from the blank were mostly more negative than the measured ones.", "threshold_shift_of_all_cells_V": {"mean": -0.261, "standard_error": 0.068, "cells": 128, "mean_from_the_stack_with_no_layer": 0.004}, "r2SCAN": {"vacuum_step_hafnia_less_silica_eV": -2.314, "slab_gap_eV": 3.769, "highest_filled_state_shares": {"Si": 0.04, "O": 0.96, "Hf": 0.0, "Zr": 0.01, "Pr": 0.0}, "lowest_empty_state_shares": {"Si": 0.0, "O": 0.39, "Hf": 0.19, "Zr": 0.36, "Pr": 0.06}, "threshold_shift_V": 0.698, "largest_force_left_eV_per_angstrom": 0.106, "dopants": {"Pr": {"effective_coordination_number": 4.79, "oxygen_bond_angstrom": 2.418, "share_of_its_oxygens_on_Si": 0.09, "share_of_its_oxygens_on_Hf": 0.64}, "Zr": {"effective_coordination_number": 5.4, "oxygen_bond_angstrom": 2.084, "share_of_its_oxygens_on_Si": 0.31, "share_of_its_oxygens_on_Hf": 0.58}}, "Si_O_Si_bridges": 44, "oxygens_on_one_Si": 8, "O_O_bonds": 0}, "structure_from_the_learned_potentials": {"cell_angstrom": [10.5, 10.5, 29.0], "elements": "Si O Si O O O O O O Si O O O O Si Si O Si O Si O O O O Si O Si Si O O Si O O Si Si Si O O O Si O Si O O O Si Si Si Si O O O O O O O O O O O Si Si O O Si O O Si O O O O Hf O O O O O O O O O O O Hf Hf Hf O Hf O O O O O Hf Hf O O Hf O Hf O O O Hf O O O O Hf Hf O O Hf O O O O Hf Hf O O Hf Hf O O Hf O O Hf O O O Hf Hf O O O Hf O Hf O Hf O O O O O O Zr Pr O O O Pr Zr Zr O O Zr Zr O Zr O O O O", "tags": "11101010110010101110000110000110000010011010110111100110111000100001110011112122211211121222111221212222121122212221211121121112211112211221222211111111111111111111111", "positions_angstrom": [[5.206, 8.175, 11.711], [10.075, 1.116, 10.0], [2.438, 8.991, 11.382], [9.895, 1.526, 6.045], [3.815, 1.886, 12.316], [2.95, 8.216, 5.322], [3.76, 8.645, 12.275], [3.954, 6.67, 8.747], [1.858, 2.187, 10.462], [2.248, 1.584, 11.919], [7.539, 0.433, 5.276], [5.524, 9.154, 5.247], [1.407, 7.738, 11.625], [8.316, 4.594, 7.688], [7.724, 9.396, 11.378], [4.426, 3.384, 8.57], [6.429, 1.677, 11.748], [7.278, 4.371, 8.901], [1.414, 2.295, 13.132], [0.412, 2.685, 6.587], [1.203, 8.597, 7.234], [1.874, 0.763, 8.212], [1.94, 2.366, 6.171], [7.419, 5.765, 9.772], [8.314, 6.264, 11.021], [10.326, 4.081, 6.022], [7.068, 9.426, 5.718], [8.041, 10.284, 8.317], [0.317, 2.795, 8.216], [5.309, 8.332, 10.088], [0.067, 3.139, 13.493], [9.375, 7.399, 7.268], [2.1, 6.208, 6.817], [9.219, 7.242, 5.65], [4.06, 9.236, 5.977], [2.875, 1.327, 7.022], [10.189, 7.169, 15.098], [3.12, 4.274, 8.242], [8.546, 5.795, 5.325], [6.147, 5.301, 12.709], [9.383, 2.757, 12.494], [1.636, 7.568, 6.044], [8.177, 7.87, 11.13], [5.764, 4.244, 8.217], [7.722, 3.177, 9.864], [5.124, 2.544, 11.528], [8.265, 1.59, 6.153], [4.111, 8.258, 8.992], [0.619, 6.919, 10.436], [4.576, 2.796, 10.044], [7.579, 10.161, 9.871], [0.289, 7.352, 5.118], [3.415, 0.221, 5.978], [9.913, 5.983, 10.965], [2.858, 8.94, 9.798], [9.588, 9.929, 7.981], [7.722, 5.506, 12.347], [5.362, 4.052, 12.105], [8.638, 10.42, 12.145], [7.849, 1.303, 7.732], [10.303, 8.498, 8.031], [2.657, 5.803, 8.291], [1.556, 6.02, 9.472], [7.112, 9.356, 7.35], [8.732, 4.411, 6.144], [4.313, 8.902, 7.528], [8.168, 8.371, 5.116], [0.878, 1.655, 9.24], [1.963, 10.463, 11.855], [10.479, 8.113, 9.561], [4.19, 2.051, 7.668], [7.878, 3.098, 5.651], [6.051, 2.317, 19.807], [7.755, 6.049, 20.167], [0.789, 8.574, 19.826], [9.622, 0.041, 14.967], [0.785, 4.341, 23.883], [4.203, 0.843, 20.21], [4.286, 4.341, 23.883], [0.786, 9.59, 23.884], [9.538, 1.932, 21.874], [4.479, 4.866, 16.427], [4.609, 0.237, 16.337], [7.786, 9.589, 23.883], [7.725, 10.1, 18.607], [2.598, 7.495, 19.78], [6.008, 7.443, 19.753], [4.288, 9.59, 23.883], [0.872, 9.97, 18.362], [6.037, 9.907, 22.064], [6.035, 1.934, 21.874], [9.538, 9.906, 22.063], [7.706, 8.58, 19.97], [7.923, 0.823, 20.215], [0.807, 4.814, 18.514], [2.536, 8.439, 23.454], [4.283, 7.149, 23.821], [6.063, 0.886, 18.441], [9.537, 3.19, 23.456], [9.554, 6.103, 18.311], [4.287, 5.774, 22.353], [7.789, 4.34, 23.884], [7.789, 7.148, 23.824], [4.288, 1.9, 23.83], [9.509, 7.454, 19.758], [2.536, 4.659, 22.065], [5.969, 8.889, 17.992], [2.457, 0.85, 18.242], [9.537, 4.654, 22.061], [6.037, 3.189, 23.457], [9.537, 8.439, 23.454], [0.76, 3.348, 20.005], [0.787, 7.148, 23.827], [4.288, 0.528, 22.358], [2.531, 7.185, 21.87], [4.321, 6.076, 20.162], [0.787, 1.899, 23.829], [0.817, 9.154, 16.49], [4.251, 4.781, 18.478], [8.948, 1.512, 16.027], [2.538, 1.937, 21.875], [7.838, 3.341, 19.929], [9.586, 2.2, 19.725], [2.537, 3.191, 23.458], [0.944, 5.256, 16.486], [0.71, 0.792, 20.139], [2.497, 2.225, 19.765], [6.038, 4.657, 22.065], [6.038, 7.183, 21.872], [7.867, 4.796, 18.451], [9.368, 8.843, 18.098], [0.831, 6.074, 20.19], [2.586, 6.217, 18.213], [7.788, 0.524, 22.356], [0.786, 5.776, 22.354], [9.528, 0.919, 18.016], [4.68, 7.689, 15.72], [7.787, 1.898, 23.826], [0.788, 0.527, 22.357], [2.542, 3.641, 18.232], [7.789, 5.774, 22.354], [9.54, 7.182, 21.872], [6.037, 8.44, 23.453], [2.538, 9.911, 22.066], [6.027, 3.597, 18.122], [7.931, 5.118, 16.354], [4.353, 8.636, 19.971], [9.581, 3.576, 18.062], [7.382, 7.81, 15.551], [6.117, 6.154, 15.954], [5.18, 2.717, 15.72], [2.682, 8.813, 18.124], [5.411, 6.672, 12.252], [10.065, 2.899, 15.083], [2.184, 7.318, 16.089], [9.844, 5.224, 15.378], [9.34, 8.824, 15.885], [6.094, 6.17, 18.135], [0.234, 4.748, 13.638], [8.448, 1.73, 11.113], [5.905, 9.276, 15.961], [7.696, 10.221, 16.526], [4.233, 10.216, 18.503], [4.291, 3.346, 19.987], [6.331, 9.203, 12.249], [6.042, 5.039, 14.304], [7.196, 2.223, 15.576]]}, "structure_after_r2SCAN": {"cell_angstrom": [10.5, 10.5, 29.0], "elements": "Si O Si O O O O O O Si O O O O Si Si O Si O Si O O O O Si O Si Si O O Si O O Si Si Si O O O Si O Si O O O Si Si Si Si O O O O O O O O O O O Si Si O O Si O O Si O O O O Hf O O O O O O O O O O O Hf Hf Hf O Hf O O O O O Hf Hf O O Hf O Hf O O O Hf O O O O Hf Hf O O Hf O O O O Hf Hf O O Hf Hf O O Hf O O Hf O O O Hf Hf O O O Hf O Hf O Hf O O O O O O Zr Pr O O O Pr Zr Zr O O Zr Zr O Zr O O O O", "tags": "11101010110010101110000110000110000010011010110111100110111000100001110011112122211211121222111221212222121122212221211121121112211112211221222211111111111111111111111", "positions_angstrom": [[5.204, 8.161, 11.707], [10.093, 1.132, 10.017], [2.433, 8.979, 11.354], [9.895, 1.526, 6.045], [3.869, 1.756, 12.233], [2.95, 8.216, 5.322], [3.75, 8.624, 12.26], [3.954, 6.67, 8.747], [1.918, 2.173, 10.394], [2.297, 1.556, 11.841], [7.539, 0.433, 5.276], [5.524, 9.154, 5.247], [1.406, 7.728, 11.592], [8.316, 4.594, 7.688], [7.714, 9.418, 11.378], [4.426, 3.384, 8.57], [6.473, 1.678, 11.724], [7.267, 4.402, 8.885], [1.509, 2.393, 12.985], [0.412, 2.685, 6.587], [1.203, 8.597, 7.234], [1.874, 0.763, 8.212], [1.94, 2.366, 6.171], [7.378, 5.843, 9.678], [8.299, 6.292, 10.923], [10.326, 4.081, 6.022], [7.068, 9.426, 5.718], [8.041, 10.284, 8.317], [0.317, 2.795, 8.216], [5.32, 8.329, 10.09], [0.232, 3.343, 13.294], [9.375, 7.399, 7.268], [2.1, 6.208, 6.817], [9.219, 7.242, 5.65], [4.06, 9.236, 5.977], [2.875, 1.327, 7.022], [10.594, 7.483, 14.782], [3.12, 4.274, 8.242], [8.546, 5.795, 5.325], [6.189, 5.289, 12.67], [9.454, 2.848, 12.466], [1.636, 7.568, 6.044], [8.172, 7.888, 11.144], [5.764, 4.244, 8.217], [7.727, 3.246, 9.896], [5.147, 2.525, 11.54], [8.265, 1.59, 6.153], [4.125, 8.254, 8.985], [0.614, 6.915, 10.408], [4.615, 2.89, 10.075], [7.58, 10.166, 9.873], [0.289, 7.352, 5.118], [3.415, 0.221, 5.978], [9.885, 5.979, 10.864], [2.87, 8.94, 9.783], [9.588, 9.929, 7.981], [7.724, 5.457, 12.198], [5.334, 3.978, 12.297], [8.605, 10.45, 12.168], [7.849, 1.303, 7.732], [10.303, 8.498, 8.031], [2.657, 5.803, 8.291], [1.556, 6.012, 9.463], [7.112, 9.356, 7.35], [8.732, 4.411, 6.144], [4.313, 8.902, 7.528], [8.168, 8.371, 5.116], [0.887, 1.654, 9.223], [1.945, 10.447, 11.832], [10.483, 8.131, 9.561], [4.19, 2.051, 7.668], [7.878, 3.098, 5.651], [6.472, 2.717, 19.508], [8.2, 6.484, 19.877], [1.215, 9.011, 19.511], [10.061, 0.359, 14.68], [1.215, 4.798, 23.59], [4.646, 1.262, 19.903], [4.716, 4.798, 23.59], [1.216, 10.047, 23.591], [9.968, 2.388, 21.581], [4.785, 5.369, 16.254], [5.027, 0.601, 16.065], [8.216, 10.046, 23.59], [8.133, 10.488, 18.3], [3.018, 7.948, 19.502], [6.436, 7.891, 19.453], [4.718, 10.046, 23.59], [1.308, 10.372, 18.024], [6.467, 10.364, 21.771], [6.465, 2.391, 21.581], [9.968, 10.363, 21.77], [8.124, 9.014, 19.699], [8.335, 1.24, 19.917], [1.236, 5.217, 18.246], [2.966, 8.896, 23.161], [4.713, 7.606, 23.528], [6.496, 1.313, 18.112], [9.967, 3.647, 23.163], [9.999, 6.522, 18.012], [4.717, 6.231, 22.06], [8.219, 4.797, 23.591], [8.219, 7.605, 23.531], [4.718, 2.357, 23.538], [9.936, 7.878, 19.454], [2.966, 5.116, 21.772], [6.388, 9.281, 17.688], [2.884, 1.255, 17.939], [9.968, 5.111, 21.768], [6.467, 3.646, 23.164], [9.968, 8.896, 23.162], [1.188, 3.761, 19.732], [1.217, 7.605, 23.535], [4.718, 0.984, 22.065], [2.961, 7.642, 21.577], [4.75, 6.53, 19.893], [1.218, 2.356, 23.536], [1.225, 9.466, 16.22], [4.653, 5.215, 18.258], [9.281, 1.8, 15.72], [2.968, 2.394, 21.583], [8.248, 3.76, 19.639], [10.006, 2.608, 19.427], [2.967, 3.648, 23.165], [1.391, 5.6, 16.2], [1.136, 1.216, 19.841], [2.922, 2.622, 19.47], [6.468, 5.114, 21.773], [6.468, 7.639, 21.579], [8.311, 5.215, 18.178], [9.77, 9.233, 17.808], [1.242, 6.513, 19.916], [2.981, 6.618, 17.989], [8.218, 0.981, 22.063], [1.216, 6.233, 22.061], [9.913, 1.319, 17.715], [5.075, 8.081, 15.438], [8.217, 2.355, 23.533], [1.218, 0.984, 22.064], [2.975, 4.04, 17.974], [8.219, 6.23, 22.061], [9.97, 7.639, 21.579], [6.467, 8.896, 23.161], [2.968, 10.368, 21.774], [6.427, 4.002, 17.825], [8.35, 5.513, 16.09], [4.782, 9.074, 19.689], [10.012, 4.002, 17.821], [7.755, 8.157, 15.267], [6.504, 6.526, 15.734], [5.553, 3.092, 15.627], [3.122, 9.218, 17.823], [5.398, 6.641, 12.228], [10.409, 3.254, 14.936], [2.657, 7.648, 15.853], [10.257, 5.546, 15.111], [9.762, 9.138, 15.57], [6.534, 6.572, 17.872], [0.44, 4.954, 13.301], [8.488, 1.785, 11.118], [6.314, 9.667, 15.555], [8.098, 10.54, 16.216], [4.678, 10.608, 18.18], [4.724, 3.762, 19.732], [6.324, 9.192, 12.276], [6.285, 5.167, 14.273], [7.562, 2.503, 15.216]]}, "notes_on_the_results": {"known_limit": "Where our DFT code holds a lanthanide's 4f shell in the core, it uses pslibrary's PAW files with an added f projector. That projector was set by agreement with VASP, so a repeat in VASP isn't wholly independent. "}, "run_times": ["melt and quench of 2 cells with the learned potential PET-MAD, 64 runs (167 atoms): 2,138 to 7,939 s each on 4 vCPUs (AMD EPYC, Intel Xeon).", "r²SCAN relaxation in our DFT code, 128 runs (167 atoms): 136 to 1,283 s each on 16 vCPUs (AMD EPYC, Intel Xeon).", "HSE06 single point in our DFT code, 4 runs (167 atoms): 531 to 1,352 s each on 16 vCPUs (AMD EPYC, Intel Xeon)."]}